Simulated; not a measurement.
{"formula": "La2Ir2Te", "space_group": "P6_3/mmc", "property": "relaxed structure and formation energy", "method": {"name": "r²SCAN+rVV10", "program": "dft"}, "notes": ["A learned potential took the relaxation's first steps, and DFT finished it. No distortion of lower symmetry was looked for, except any that an order of spins or orbitals brings, so the crystal may be unstable against one.", "The values with spin–orbit coupling rest on a further run, with no atom moved. All the others leave it out.", "The hull is built from a list of measured and predicted phases of these elements, in the same method. Most of those were relaxed by a learned potential and then loosely by DFT, which in a few left the potential's cell as it was.", "In our tests the cohesive energies of 22 transition metals missed by 0.4 eV per atom on average, and a compound carries its elements' errors in proportion.", "The states at the Fermi level are averaged over about 0.1 eV.", "The formation energy is relative to double hcp La, fcc Ir and trigonal Te.", "Our list of phases has no other structure of this formula, so none was compared."], "structure": {"cell": {"a": 4.37, "c": 16.53}, "sites": [["La", "4e", 0, 0, 0.115], ["Ir", "4f", "1/3", "2/3", 0.5017], ["Te", "2c", "1/3", "2/3", 0.25]], "relaxed_in": "r²SCAN+rVV10", "before_relaxation": {"source": "a guess, made by putting other elements into another crystal's structure, and relaxing or resizing it with learned potentials", "space_group": "P6_3/mmc", "cell": {"a": 4.318, "c": 16.84}, "sites": [["La", "4e", 0, 0, 0.118], ["Ir", "4f", "1/3", "2/3", 0.5015], ["Te", "2c", "1/3", "2/3", 0.25]]}}, "values": {"formation_energy_eV_per_atom": -1.195, "energy_above_hull_meV_per_atom": 3, "cohesive_energy_eV_per_atom": 6.43, "band_gap_eV": 0.0, "states_at_fermi_level_per_eV_per_atom": 0.27, "unenhanced_sommerfeld_coefficient_mJ_per_K2_per_mol_of_atoms": 0.65, "density_g_per_cm3": 9.59, "volume_Å3_per_atom": 27.34, "magnetic_order": "none", "formation_energy_with_spin_orbit_eV_per_atom": -1.186, "band_gap_with_spin_orbit_eV": 0.0, "states_at_fermi_level_with_spin_orbit_per_eV_per_atom": 0.28, "dimensions_of_bonding": 3, "is_polar": false, "nearest_neighbours_Å": {"Ir–Ir": 2.52, "La–Ir": 3.14, "La–Te": 3.37}, "neighbours": {"La": "6 Ir (3 at 3.14 and 3 at 3.18 Å), 3 Te at 3.37 Å and 1 La at 3.80 Å", "Ir": "3 Ir at 2.52 Å and 6 La (3 at 3.14 and 3 at 3.18 Å)", "Te": "6 La at 3.37 Å [TeLa₆ trigonal prism]"}, "lowest_mixture_of_other_formulas": [{"formula": "LaIr2", "space_group": "Fd-3m", "share_of_atoms": 0.6, "formation_energy_eV_per_atom": -0.768, "structure_is_from": "the Materials Project"}, {"formula": "LaTe", "space_group": "Fm-3m", "share_of_atoms": 0.4, "formation_energy_eV_per_atom": -1.842, "structure_is_from": "the Materials Project"}], "energy_above_that_mixture_meV_per_atom": 3}, "notes_on_the_results": {"notes": ["Through its 3 Te, La shares a face with 1 La, and corners with 12 La (La–Te–La 81 to 136°). That count leaves out Ir.", "The relaxed crystal is itself among the listed phases, one built by analogy with a form of La₂Co₂I.", "No lower state came from starting with parallel spins.", "Its electrons could fill whole bands, but these overlap the next by at least 0.88 eV."], "on_the_method": {"known_error": "On compounds with a large volume per atom in our tests, it missed measured formation enthalpies by 0.06 eV per atom and volumes by 1.7% on average. Its competing phases and elements may have used any of our builds. Put on one zero, their energies agreed within 0.13 meV per atom in nine of ten, but about one magnetic run in fifty ended in another state."}}, "run_times": {"relaxation_and_ground_state": ["The learned potential PET-MAD, first guess at the structure, which DFT may not use (10 atoms): 10 s on 4 vCPUs (AMD EPYC).", "r²SCAN+rVV10 single point, 5 runs (10 atoms): from 13 s (192 k-points, light settings) to 25 s (192 k-points, spin-polarised, light settings) on 4 vCPUs (AMD EPYC), summing to 95 s.", "r²SCAN+rVV10 relaxation (10 atoms, 243 k-points, 6 steps): 13 s on 16 vCPUs (AMD EPYC).", "r²SCAN+rVV10 single point with band energies (10 atoms, 243 k-points, bands at 90 k-points): 12 s on 16 vCPUs (AMD EPYC).", "r²SCAN+rVV10 single point with density of states (10 atoms, 98 k-points, 784-point k-mesh for the density of states): 13 s on 16 vCPUs (AMD EPYC).", "r²SCAN+rVV10+SOC single point with density of states (10 atoms, 98 k-points, 784-point k-mesh for the density of states): 31 s on 16 vCPUs (AMD EPYC).", "Together these used 25 vCPU-minutes."]}}